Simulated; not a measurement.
{"formula": "TaW4Mo", "space_group": "P2_1/m", "property": "Bader charges", "method": {"name": "r²SCAN, with Bader's analysis of the density", "program": "our DFT code", "known_error": "In our tests on over 100 crystals, our DFT code's and VASP's mean charges of an element differed by 0.01 e in the median, and by about 0.3 e at most, in perchlorates, where our DFT code's match a calculation with all the electrons."}, "notes": ["Sites are numbered by element in the order of the structure's list, and are given only where an element's atoms differ by 0.05 e or more.", "A Bader charge is not an oxidation state: in a salt it's usually smaller, and in an alloy it also counts how the atoms share the space.", "Our own script averages the atoms' charges, and gives any maximum of the density on a bond between two like atoms of a non-metal or metalloid to those atoms.", "Electrons between the atoms, as in an electride, count as an atom's unless the density has a maximum there.", "The values leave out spin–orbit coupling."], "structure": {"cell": {"a": 5.51, "b": 4.506, "c": 7.804, "beta": 90}, "sites": [["Ta", "2e", 0.1675, 0.25, 0.0826], ["W", "2e", 0.3354, 0.25, 0.4194], ["W", "2e", 0.4995, 0.25, 0.7493], ["W", "2e", 0.8341, 0.25, 0.4165], ["W", "2e", 0.9981, 0.25, 0.7439], ["Mo", "2e", 0.6668, 0.25, 0.086]], "relaxed_in": "r²SCAN", "starting_structure": "a calculated one from the Alexandria database"}, "values": {"mean_charges_e": {"Ta": 0.75, "W": -0.14, "Mo": -0.17}, "charges_of_unlike_sites_e": {"W1": -0.11, "W2": -0.11, "W3": -0.03, "W4": -0.33}, "mean_basin_volumes_Å3": {"Ta": 14.4, "W": 16.6, "Mo": 16.0}}, "ground_state": {"method": "r²SCAN", "program": "our DFT code", "energy_above_hull_meV_per_atom": 2, "magnetic_order": "none"}, "run_times": {"this_property": ["Our DFT code, r²SCAN single point with Bader charges (12 atoms, 480 k-points): 52 s on 16 vCPUs (AMD EPYC)."]}}